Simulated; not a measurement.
{"formula": "RbKZn2Br6", "space_group": "C2/c", "property": "orbital make-up of the electronic states", "method": {"name": "r²SCAN+rVV10, with Löwdin's projections of the states", "program": "our DFT code", "known_error": "In our tests on 61 crystals, our DFT code and VASP agreed within 0.05 eV on a centre and 1 point on a share nine times in ten, but another choice of orbitals often changes a share by 10 to 60% of itself, and typically moves a centre by 0.1 eV, or by 0.3 for an early metal's d and 0.7 for a metal's p."}, "notes": ["Our DFT code projects the states on free atoms' orbitals, made orthogonal by Löwdin's method, and our own script averages over energy, so counts and shares are approximate.", "A shell's centre is the mean energy of the middle 80% of its filled states, over all its element's atoms, and its marks are the means around their 10% and 90% points. Its count includes its share of the bonds, so a formally empty shell has one too.", "In our tests against measurement (in arXiv:1505.05245 and arXiv:2007.11150), r²SCAN put the d states of Zn and Cd 1.6 to 3.2 eV too high.", "Energies are from the valence-band top, and states are counted down to −17 eV. A shell may have gaps between its marks, so its centre is a mean and needn't be a level. Weight in a distant band can pull a mark far out, and the centre too.", "The shares of the highest filled and the lowest empty state are means over any states that are degenerate with them. Those within 0.3 eV can differ, since a flatter band nearby can outweigh that state.", "These states are calculated without spin–orbit coupling, which would split Br 4p and Rb 4p.", "The remaining notes are on the crystal's structure and ground state.", "The gap of a halide in r²SCAN+rVV10 is typically 25 to 35% too narrow, by our tests."], "caution": "Some of these results are doubtful; see the notes after them.", "structure": {"cell": {"a": 11.375, "b": 12.679, "c": 9.896, "beta": 96.02}, "sites": [["Rb", "4e", 0, 0.0958, 0.25], ["K", "4e", 0, 0.5692, 0.25], ["Zn", "8f", 0.1895, 0.3594, 0.4672], ["Br", "8f", 0.0185, 0.3511, 0.0648], ["Br", "8f", 0.1996, -0.0154, 0.5243], ["Br", "8f", 0.2319, 0.2667, 0.6915]], "relaxed_in": "r²SCAN+rVV10", "starting_structure": "a calculated one from the Alexandria database"}, "values": {"filled_shells": {"Rb 4p": {"electrons_per_atom": 6.0, "centre_eV": -9.14, "lower_mark_eV": -9.2, "upper_mark_eV": -9.1}, "K 3p": {"electrons_per_atom": 6.0, "centre_eV": -12.09, "lower_mark_eV": -12.2, "upper_mark_eV": -12.0}, "Zn 3d": {"electrons_per_atom": 10.0, "centre_eV": -5.44, "lower_mark_eV": -5.6, "upper_mark_eV": -4.8}, "Br 4p": {"electrons_per_atom": 5.6, "centre_eV": -1.19, "lower_mark_eV": -3.2, "upper_mark_eV": -0.3}}, "shares_within_0.3_eV_of_the_valence_band_top_percent": {"Br 4p": 97, "Zn 3d": 2, "the rest": 1}, "shares_within_0.3_eV_of_the_conduction_band_bottom_percent": {"Br 4p": 17, "the rest": 83}, "shares_of_the_highest_filled_state_percent": {"Br 4p": 97, "Zn 3d": 2, "the rest": 1}, "shares_of_the_lowest_empty_state_percent": {"Br 4p": 14, "the rest": 86}}, "ground_state": {"method": "r²SCAN+rVV10", "program": "our DFT code", "energy_above_hull_meV_per_atom": 50, "magnetic_order": "none"}, "notes_on_the_results": {"notes": ["The highest energy at which Rb 4p holds most of the states is −9.08 eV, and the next band begins 3.45 eV above that. The highest energy at which K 3p holds most of the states is −11.93 eV, and the next band begins 2.75 eV above that.", "The rest of the states lies in shells that aren't named, such as most elements' outer s, or in no orbital, as between the atoms. At the conduction-band bottom it is so large that the named shells are a poor description. Most metals' empty p shells aren't projected on, so their neighbours' counts and shares take in part of that weight.", "The remaining notes are on the crystal's structure and ground state.", "The crystal's relaxation moved far from the starting structure."]}, "run_times": {"this_property": ["Our DFT code, r²SCAN+rVV10 single point with density of states (20 atoms, 3×3×3 k-mesh, 294-point k-mesh for the density of states): 99 s on 16 vCPUs (Intel Xeon)."]}}